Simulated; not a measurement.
{"formula": "BiSbF8", "space_group": "P2_1/m", "property": "phonon spectrum", "method": {"name": "harmonic phonons by finite displacements in r²SCAN+rVV10", "program": "Our DFT code for the forces and phonopy 4.13 for the interpolation, with our own scripts for the force constants and sums", "known_error": "In our tests of r²SCAN, 11 of 136 crystals with a measured structure had an imaginary mode, and in 7 crystals whose lowest mode was at 20i to 73i cm⁻¹, VASP's lay within 9 cm⁻¹ of it."}, "notes": ["The force constants are from frozen waves at 8 distinct wavevectors, on a superlattice that is at least 12 Å across.", "The LO–TO splitting is from Born charges and ε∞ found by perturbation theory in our DFT code with r²SCAN.", "The optical frequencies at Γ are without the shift of the longitudinal modes.", "The zone's boundary is listed only where a wave doubles the cell.", "The dispersion's lines are in the reciprocal axes of the conventional cell, and run from Γ up to the wave that doubles the primitive cell. A point with * is interpolated, which is least sure for the lowest branches, and can make a real mode imaginary. At ζ = 0 the longitudinal modes have their shift for that direction.", "A negative frequency is an imaginary one.", "Wavevectors q are in the reciprocal axes of the conventional cell.", "The vibrations are calculated without spin–orbit coupling, which can shift them with such heavy atoms.", "The remaining notes are on the crystal's structure and ground state.", "Without spin–orbit coupling, the gap in r²SCAN+rVV10 of a compound of Pb, Bi or Po can be far wider than the real one, as it is in PbTe and Bi₂Te₃.", "With spin–orbit coupling a gap in r²SCAN+rVV10 is usually too narrow, so it needn't be nearer the real one than the gap without."], "caution": "Some of these results are doubtful; see the notes after them.", "values": {"has_imaginary_modes": null, "highest_frequency_cm-1": 710, "optical_frequencies_at_gamma_cm-1": [46, 55, 66, 71, 71, 74, 84, 88, 91, 97, 100, 105, 109, 140, 147, 148, 159, 162, 163, 191, 193, 201, 203, 207, 208, 219, 241, 253, 254, 257, 267, 270, 272, 274, 286, 296, 300, 306, 310, 311, 320, 328, 393, 394, 413, 523, 527, 545, 586, 611, 616, 623, 632, 634, 636, 686, 688], "highest_longitudinal_frequency_at_gamma_cm-1": 710, "frequencies_at_zone_boundary_cm-1": {"q = (1/2, 0, 0)": [-6, 31, 34, 56, 62, 67, 68, 74, 79, 79, 87, 96, 101, 101, 104, 110, 127, 146, 154, 161, 165, 171, 181, 188, 202, 202, 208, 210, 217, 243, 254, 260, 260, 262, 263, 265, 283, 299, 300, 308, 310, 311, 312, 326, 348, 389, 393, 421, 521, 523, 548, 562, 624, 628, 634, 635, 637, 641, 694, 704], "q = (1/2, 0, 1/2)": [6, 29, 46, 49, 54, 56, 64, 73, 84, 87, 88, 96, 97, 101, 108, 115, 131, 146, 157, 164, 169, 170, 177, 189, 193, 203, 204, 213, 217, 241, 254, 254, 256, 264, 269, 270, 289, 298, 298, 302, 310, 312, 318, 324, 342, 389, 394, 425, 529, 543, 559, 585, 611, 616, 627, 629, 634, 635, 693, 699], "q = (0, 0, 1/2)": [18, 35, 36, 58, 65, 69, 70, 72, 73, 91, 92, 94, 100, 102, 103, 123, 133, 146, 150, 157, 161, 170, 189, 189, 194, 201, 204, 217, 227, 245, 252, 260, 264, 266, 273, 274, 275, 283, 295, 306, 308, 310, 311, 322, 343, 392, 393, 417, 533, 538, 552, 557, 622, 625, 634, 635, 638, 656, 689, 694], "q = (0, 1/2, 0)": [37, 37, 48, 48, 66, 66, 73, 73, 81, 81, 83, 83, 90, 90, 121, 121, 137, 137, 150, 150, 176, 176, 185, 185, 207, 207, 217, 217, 254, 254, 257, 257, 266, 266, 279, 279, 285, 285, 297, 297, 311, 311, 319, 319, 386, 386, 399, 399, 524, 524, 555, 555, 614, 614, 626, 626, 664, 664, 688, 688], "q = (1/2, 1/2, 1/2)": [39, 39, 45, 45, 61, 61, 74, 74, 81, 81, 84, 84, 88, 88, 126, 126, 136, 136, 162, 162, 180, 180, 183, 183, 204, 204, 209, 209, 252, 252, 257, 257, 262, 262, 267, 267, 281, 281, 302, 302, 308, 308, 327, 327, 371, 371, 398, 398, 532, 532, 558, 558, 613, 613, 624, 624, 654, 654, 694, 694], "q = (1/2, 1/2, 0)": [42, 42, 58, 58, 62, 62, 73, 73, 79, 79, 84, 84, 93, 93, 117, 117, 136, 136, 163, 163, 168, 168, 186, 186, 208, 208, 214, 214, 252, 252, 253, 253, 262, 262, 280, 280, 282, 282, 294, 294, 311, 311, 326, 326, 372, 372, 399, 399, 522, 522, 544, 544, 621, 621, 625, 625, 659, 659, 697, 697], "q = (0, 1/2, 1/2)": [43, 43, 57, 57, 62, 62, 70, 70, 84, 84, 88, 88, 94, 94, 127, 127, 136, 136, 150, 150, 180, 180, 188, 188, 204, 204, 210, 210, 250, 250, 257, 257, 265, 265, 276, 276, 284, 284, 300, 300, 310, 310, 323, 323, 372, 372, 397, 397, 534, 534, 545, 545, 621, 621, 623, 623, 664, 664, 691, 691]}, "dispersion_cm-1": {"(ζ, 0, 0)": {"ζ = 0": [0, 0, 0, 46, 55, 66, 71, 74, 74, 84, 88, 91, 100, 105, 105, 109, 141, 147, 148, 159, 163, 164, 191, 193, 201, 203, 207, 209, 219, 241, 253, 257, 264, 267, 272, 274, 286, 295, 300, 306, 306, 310, 311, 320, 343, 393, 394, 422, 523, 529, 545, 587, 616, 622, 632, 633, 636, 640, 688, 705], "ζ = 1/4*": [20, 23, 36, 41, 55, 65, 68, 70, 77, 83, 92, 98, 99, 101, 103, 110, 134, 147, 153, 156, 165, 167, 186, 194, 200, 203, 206, 211, 217, 241, 254, 256, 264, 264, 268, 270, 284, 298, 300, 307, 308, 311, 312, 323, 345, 391, 392, 421, 522, 526, 545, 573, 623, 628, 630, 634, 636, 642, 691, 705], "ζ = 1/2": [-6, 31, 34, 56, 62, 67, 68, 74, 79, 79, 87, 96, 101, 101, 104, 110, 127, 146, 154, 161, 165, 171, 181, 188, 202, 202, 208, 210, 217, 243, 254, 260, 260, 262, 263, 265, 283, 299, 300, 308, 310, 311, 312, 326, 348, 389, 393, 421, 521, 523, 548, 562, 624, 628, 634, 635, 637, 641, 694, 704]}, "(0, ζ, 0)": {"ζ = 0": [0, 0, 0, 46, 55, 67, 71, 71, 84, 88, 91, 97, 97, 100, 105, 109, 140, 147, 148, 159, 162, 163, 191, 201, 203, 207, 208, 219, 241, 250, 254, 255, 267, 270, 272, 274, 286, 295, 296, 300, 310, 311, 315, 328, 374, 393, 394, 413, 523, 527, 545, 586, 611, 616, 623, 632, 636, 674, 686, 688], "ζ = 1/4*": [20, 22, 38, 49, 57, 67, 68, 80, 82, 85, 86, 87, 92, 99, 111, 119, 133, 145, 146, 157, 166, 173, 186, 194, 207, 208, 212, 219, 244, 254, 254, 261, 264, 268, 272, 277, 286, 292, 298, 300, 309, 310, 315, 327, 379, 391, 393, 409, 523, 526, 547, 572, 612, 616, 624, 630, 648, 672, 687, 688], "ζ = 1/2": [37, 37, 48, 48, 66, 66, 73, 73, 81, 81, 83, 83, 90, 90, 121, 121, 137, 137, 150, 150, 176, 176, 185, 185, 207, 207, 217, 217, 254, 254, 257, 257, 266, 266, 279, 279, 285, 285, 297, 297, 311, 311, 319, 319, 386, 386, 399, 399, 524, 524, 555, 555, 614, 614, 626, 626, 664, 664, 688, 688]}, "(0, 0, ζ)": {"ζ = 0": [0, 0, 0, 46, 55, 66, 71, 74, 75, 84, 88, 91, 100, 104, 105, 109, 147, 147, 148, 159, 163, 174, 191, 193, 201, 203, 207, 208, 230, 241, 253, 257, 263, 267, 272, 274, 282, 286, 300, 302, 306, 310, 311, 320, 342, 393, 394, 417, 523, 537, 545, 587, 616, 621, 632, 633, 636, 659, 688, 695], "ζ = 1/4*": [18, 22, 35, 42, 58, 68, 69, 72, 81, 82, 92, 94, 100, 103, 103, 113, 142, 147, 148, 160, 161, 172, 189, 195, 196, 200, 205, 213, 229, 243, 252, 258, 264, 266, 273, 273, 281, 283, 297, 304, 307, 310, 311, 321, 342, 392, 393, 417, 527, 539, 546, 573, 621, 624, 633, 634, 636, 658, 689, 694], "ζ = 1/2": [18, 35, 36, 58, 65, 69, 70, 72, 73, 91, 92, 94, 100, 102, 103, 123, 133, 146, 150, 157, 161, 170, 189, 189, 194, 201, 204, 217, 227, 245, 252, 260, 264, 266, 273, 274, 275, 283, 295, 306, 308, 310, 311, 322, 343, 392, 393, 417, 533, 538, 552, 557, 622, 625, 634, 635, 638, 656, 689, 694]}}, "density_of_states": {"bin_width_cm-1": 40, "percent_of_modes": [3, 11, 11, 7, 8, 7, 12, 11, 3, 4, 2, 0, 0, 6, 1, 7, 3, 3], "percent_imaginary": "<0.1"}, "mean_frequency_cm-1": null, "zero_point_energy_meV_per_atom": null, "vibrational_entropy_J_per_K_mol_atoms": null, "isochoric_heat_capacity_J_per_K_mol_atoms": null}, "structure": {"cell": {"a": 6.265, "b": 6.631, "c": 7.128, "beta": 105.08}, "sites": [["Bi", "2e", 0.0764, 0.25, 0.4198], ["Sb", "2e", 0.6901, 0.25, 0.8118], ["F", "2e", 0.446, 0.25, 0.9137], ["F", "2e", 0.506, 0.25, 0.5545], ["F", "2e", 0.8831, 0.25, 0.068], ["F", "2e", 0.9546, 0.25, 0.7208], ["F", "4f", 0.1954, 0.5309, 0.6088], ["F", "4f", 0.2868, 0.0341, 0.1986]], "relaxed_in": "r²SCAN+rVV10", "starting_structure": "a guess, made by putting other elements into another crystal's structure, and relaxing or resizing it with learned potentials"}, "ground_state": {"method": "r²SCAN+rVV10", "program": "our DFT code", "energy_above_hull_meV_per_atom": 0, "magnetic_order": "none"}, "notes_on_the_results": {"notes": ["It isn't settled whether any mode is imaginary. The lowest calculated mode is 6i cm⁻¹ at q = (1/2, 0, 0). That mode's stiffness is within the calculation's noise of zero. It has 96% of its kinetic energy on F. F moves furthest.", "The sums over the modes don't count as values, since they need every mode to be real, which is in doubt. With every imaginary mode taken as a real one of the same size, the sums over the zone give a mean frequency of 279 cm⁻¹, a zero-point energy of 51.9 meV per atom, and at 298 K an entropy of 27.0 and a heat capacity of 20.8 J/(K·mol of atoms). The lowest gap in the spectrum runs from 428 to 521 cm⁻¹.", "The remaining notes are on the crystal's structure and ground state.", "The crystal's relaxation began in space group P-1 with 20 atoms in the primitive cell, and ended within 0.03 Å of the higher symmetry of space group P2_1/m.", "An estimate puts this formula's other structure higher. It rests on a stored DFT result in our DFT code's r²SCAN+D4, shifted by a fit to the scale of our DFT code's r²SCAN+rVV10. Only the shift depends on a structure that a learned potential relaxed."]}, "run_times": {"this_property": ["Our DFT code, r²SCAN+rVV10 single point (20 atoms, 48 k-points): 20 s on 4 vCPUs (AMD EPYC).", "Our DFT code, r²SCAN+rVV10 single point, 150 runs: from 7 s (20 atoms, 48 k-points) to 25 s (40 atoms, 24 k-points) on 16 vCPUs (AMD EPYC), summing to 43 min.", "Our DFT code, r²SCAN DFPT permittivity and Born charges with their ground state (20 atoms, 36 k-points, further k-points of its own for the field's response): 25 s on 16 vCPUs (AMD EPYC).", "phonopy, phonon spectrum and thermal properties from given force constants (20 atoms): 6 s on 4 vCPUs (AMD EPYC).", "phonopy, phonon density of states from given force constants (20 atoms): 3 s on 4 vCPUs (AMD EPYC).", "phonopy, phonon dispersion from given force constants (20 atoms): 2 s on 4 vCPUs (AMD EPYC).", "Together these used 12 vCPU-hours."]}}